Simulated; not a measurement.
{"formula": "C7H19CoN12", "space_group": "P-1", "property": "Bader charges", "method": {"name": "r²SCAN+rVV10, with Bader's analysis of the density", "program": "our DFT code", "known_error": "In our tests on over 100 crystals, our DFT code's and VASP's mean charges of an element differed by 0.01 e in the median, and by about 0.3 e at most, in perchlorates, where our DFT code's match a calculation with all the electrons."}, "notes": ["Sites are numbered by element in the order of the structure's list, and are given only where an element's atoms differ by 0.05 e or more.", "A Bader charge is not an oxidation state: in a salt it's usually smaller, and in an alloy it also counts how the atoms share the space.", "Our own script averages the atoms' charges, and gives any maximum of the density on a bond between two like atoms of a non-metal or metalloid to those atoms.", "The remaining notes are on the crystal's structure and ground state.", "r²SCAN makes azides too stable beside N₂. So an azide can seem stable though the real one would release energy by giving off N₂.", "In a crystal of molecules, the gap in r²SCAN+rVV10 was typically 35 to 45% narrower than by G₀W₀ in our tests."], "structure": {"cell": {"a": 8.678, "b": 8.74, "c": 9.406, "alpha": 106.12, "beta": 90.6, "gamma": 105.97}, "sites": [["Co", "2i", 0.1307, 0.2904, 0.2718], ["C", "2i", 0.2121, 0.9701, 0.2423], ["C", "2i", 0.2974, 0.6566, 0.3812], ["C", "2i", 0.3345, 0.3101, 0.0238], ["C", "2i", 0.3402, 0.0157, 0.1416], ["C", "2i", 0.4256, 0.6408, 0.2758], ["C", "2i", 0.4358, 0.1969, 0.1983], ["C", "2i", 0.4735, 0.4839, 0.2618], ["N", "2i", 0.0086, 0.2381, 0.0791], ["N", "2i", 0.0706, 0.7199, 0.6333], ["N", "2i", 0.0811, 0.6848, 0.9379], ["N", "2i", 0.0834, 0.0478, 0.232], ["N", "2i", 0.1103, 0.2287, 0.648], ["N", "2i", 0.1456, 0.5286, 0.3138], ["N", "2i", 0.1697, 0.6152, 0.9612], ["N", "2i", 0.1743, 0.2759, 0.5546], ["N", "2i", 0.1848, 0.8402, 0.679], ["N", "2i", 0.2466, 0.328, 0.4621], ["N", "2i", 0.2973, 0.9539, 0.7177], ["N", "2i", 0.3522, 0.3212, 0.1833], ["H", "2i", -0.0009, 0.0077, 0.2988], ["H", "2i", 0.0273, -0.0052, 0.1266], ["H", "2i", 0.0584, 0.545, 0.3834], ["H", "2i", 0.1115, 0.5499, 0.2185], ["H", "2i", 0.1577, 0.8358, 0.214], ["H", "2i", 0.2641, 0.0142, 0.3579], ["H", "2i", 0.2595, 0.1878, 0.9601], ["H", "2i", 0.2784, 0.7794, 0.4065], ["H", "2i", 0.2789, 0.4019, 0.0074], ["H", "2i", 0.2875, 0.9825, 0.027], ["H", "2i", 0.3297, 0.6366, 0.4856], ["H", "2i", 0.3839, 0.6479, 0.1683], ["H", "2i", 0.4253, 0.9439, 0.1406], ["H", "2i", 0.454, 0.3309, 0.9835], ["H", "2i", 0.4174, 0.5123, 0.7967], ["H", "2i", 0.472, 0.2258, 0.3164], ["H", "2i", 0.4542, 0.7796, 0.8584], ["H", "2i", 0.4663, 0.2539, 0.6829], ["H", "2i", 0.5024, 0.4788, 0.3731]], "relaxed_in": "r²SCAN+rVV10", "starting_structure": "a measured one from the Crystallography Open Database"}, "values": {"mean_charges_e": {"Co": 1.29, "C": 0.22, "N": -0.43, "H": 0.12}, "charges_of_unlike_sites_e": {"C1": 0.34, "C2": 0.34, "C3": 0.28, "C4": 0.02, "C5": 0.01, "C6": 0.29, "C7": 0.28, "N1": -0.33, "N2": -0.33, "N3": -0.23, "N4": -1.08, "N5": -0.11, "N6": -1.08, "N7": -0.11, "N8": -0.22, "N9": -0.24, "N10": -0.32, "N11": -0.08, "N12": -1.02, "H1": 0.43, "H2": 0.42, "H3": 0.44, "H4": 0.4, "H5": 0.04, "H6": 0.03, "H7": 0.05, "H8": 0.03, "H9": 0.07, "H10": 0.02, "H11": 0.04, "H12": 0.02, "H13": 0.05, "H14": 0.02, "H15": 0.04, "H16": 0.04, "H17": 0.04, "H18": 0.05, "H19": 0.06}, "mean_basin_volumes_Å3": {"Co": 8.0, "C": 7.7, "N": 13.1, "H": 5.4}}, "ground_state": {"method": "r²SCAN+rVV10", "program": "our DFT code", "energy_above_hull_meV_per_atom": 235, "magnetic_order": "none"}, "notes_on_the_results": {"notes": ["The remaining notes are on the crystal's structure and ground state.", "Its volume ends 6% smaller than in the measured structure from which it began. The calculation leaves out thermal and zero-point expansion."]}, "run_times": {"this_property": ["Our DFT code, r²SCAN+rVV10 single point with Bader charges (78 atoms, 72 k-points): 57 s on 16 vCPUs (AMD EPYC)."]}}